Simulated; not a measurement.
{"material": "amorphous Zr₀.₈Ta₀.₂O₂.₁ on Si", "family": "amorphous insulators on silicon, germanium and other cubic channels", "design": {"channel": "Si", "host": "Zr", "guest": "Ta", "share": 0.2, "nitrogen": 0}, "what": "one cell of amorphous Zr₀.₈Ta₀.₂O₂.₁", "formula": "Ta6Zr24O63", "method": "Quenched from the melt with the learned potential PET-MAD, which also gave the vibrations, and relaxed with its cell in r²SCAN (our DFT code). The gap with vibrations is from one snapshot, so its difference from the gap at rest is noisy. A gap is at Γ. It passes over one filled level for every 20 anions, and up to as many empty ones that are spread over fewer than ten atoms. The optical permittivity is from r²SCAN in VASP.", "check_against_measurements": {"summary": "This method failed its check, against internal photoemission from one group on 12 channels and photoemission from seven groups on silicon. Between channels, a change in the insulator's conduction edge over the channel's valence edge was 0.68 eV off (root mean square), where 0.5 was allowed and predicting no change gives 0.70. A change of insulator was 0.69 eV off for electrons, against 0.64, and 0.87 for holes, against 0.92. Without silica, both were about twice as far off as predicting no change. Against internal photoemission, the conduction edges of insulators other than silica lay 0.5 eV too low on silicon, on average, and 0.5 eV too high on germanium. Barriers for holes were 0.7 eV too high on average, and Al₂O₃'s and HfO₂'s on silicon 0.9 to 2.3 eV too high. Nine of the alloy channels weren't compared, SiGe among them. The channel's gap, which the barrier for electrons subtracts, is unchecked, as are the density, the permittivity and the bonds.", "properties": {}}, "caveats": ["By our own rule, a cell is partly crystallised if its cations' strongest Bragg peak is over half a perfect crystal's. Glassy ones have 0.15 to 0.4 of it, and some lie between.", "The hybrid's gaps of these glasses can miss those of real films by about 2 eV either way. Silica's is 9.9 eV against a measured 8.9 (Afanas'ev and Stesmans, 2000)."], "quench_ps": 14.1, "partly_crystallised": false, "density_g_cm3": 5.751, "optical_permittivity_zz": 4.386, "gap_ev": {"r2scan": 4.209, "hse06": 5.303, "dielectric_dependent_pbe0": 5.862, "dielectric_dependent_pbe0_with_vibrations": 5.489}, "cations": {"Ta": {"anions_around": 5.833, "median_bond_angstrom": 1.966}, "Zr": {"anions_around": 6.333, "median_bond_angstrom": 2.131}}, "largest_force_left_ev_angstrom": 0.041, "structure_from_learned_potential": {"lattice_angstrom": [[10.746, 0.0, 0.0], [0.0, 10.746, 0.0], [0.0, 0.0, 10.746]], "sites_fractional": [["Zr", 0.4338, 0.4652, 0.7127], ["O", 0.323, 0.3854, 0.5474], ["Zr", 0.6592, 0.1305, 0.1235], ["Zr", 0.5996, 0.8295, 0.21], ["O", 0.2483, 0.1692, 0.9043], ["Ta", 0.8776, 0.7585, 0.7788], ["Zr", 0.3847, 0.827, 0.504], ["Zr", 0.7387, 0.4683, 0.7137], ["O", 0.8808, 0.4824, 0.3047], ["Ta", 0.1907, 0.2585, 0.5383], ["O", 0.1049, 0.3976, 0.4483], ["O", 0.8025, 0.35, 0.8968], ["Zr", 0.6024, 0.6367, 0.9578], ["O", 0.3649, 0.9614, 0.9036], ["O", 0.2168, 0.7855, 0.9721], ["O", 0.584, 0.4753, 0.5997], ["O", 0.6112, 0.2711, 0.2336], ["Zr", 0.3244, 0.7956, 0.8039], ["O", 0.1058, 0.4651, 0.9491], ["O", 0.5789, 0.5085, 0.0989], ["Zr", 0.2056, 0.3064, 0.0321], ["O", 0.2321, 0.8154, 0.6252], ["Ta", 0.355, 0.089, 0.2742], ["O", 0.3683, 0.3762, 0.079], ["O", 0.9488, 0.8132, 0.6297], ["O", 0.7412, 0.9679, 0.2006], ["O", 0.7835, 0.067, 0.9789], ["O", 0.1957, 0.1604, 0.384], ["Zr", 0.8745, 0.9223, 0.0724], ["Zr", 0.0356, 0.1066, 0.295], ["O", 0.9629, 0.6827, 0.393], ["Ta", 0.9303, 0.3645, 0.0331], ["O", 0.0199, 0.0249, 0.1235], ["Zr", 0.8376, 0.1809, 0.5697], ["O", 0.488, 0.7234, 0.8353], ["O", 0.1841, 0.6146, 0.1504], ["Zr", 0.2097, 0.9918, 0.0085], ["Zr", 0.0692, 0.6614, 0.0152], ["O", 0.2887, 0.5803, 0.774], ["Zr", 0.6272, 0.9384, 0.6515], ["O", 0.4322, 0.9317, 0.6739], ["O", 0.0288, 0.172, 0.5773], ["O", 0.1115, 0.5982, 0.5685], ["O", 0.3716, 0.5239, 0.2917], ["O", 0.5945, 0.2108, 0.9737], ["O", 0.4635, 0.7688, 0.327], ["O", 0.48, 0.7439, 0.0886], ["O", 0.7287, 0.7491, 0.0814], ["O", 0.236, 0.7329, 0.3885], ["O", 0.9352, 0.8306, 0.9249], ["Zr", 0.1133, 0.5061, 0.752], ["Ta", 0.4832, 0.4103, 0.2101], ["O", 0.0599, 0.3189, 0.1536], ["O", 0.7379, 0.8647, 0.775], ["Zr", 0.6043, 0.6159, 0.4706], ["O", 0.0217, 0.2444, 0.9318], ["O", 0.908, 0.5425, 0.0677], ["O", 0.7113, 0.2762, 0.6912], ["O", 0.8198, 0.2739, 0.1367], ["O", 0.8759, 0.1781, 0.3631], ["O", 0.5783, 0.4891, 0.8367], ["O", 0.3786, 0.9957, 0.42], ["Zr", 0.9439, 0.5173, 0.4951], ["O", 0.5764, 0.7969, 0.5384], ["O", 0.1077, 0.9848, 0.8497], ["O", 0.2738, 0.9187, 0.1868], ["O", 0.9763, 0.7709, 0.1515], ["O", 0.2583, 0.1274, 0.6462], ["O", 0.2367, 0.141, 0.1399], ["O", 0.4016, 0.2522, 0.2968], ["O", 0.5067, 0.0262, 0.1896], ["O", 0.0313, 0.6586, 0.8217], ["Zr", 0.0768, 0.8009, 0.4938], ["Zr", 0.7662, 0.3407, 0.3195], ["O", 0.4062, 0.6205, 0.5382], ["O", 0.7181, 0.0469, 0.5354], ["O", 0.8755, 0.1223, 0.7562], ["Zr", 0.3155, 0.7363, 0.1954], ["O", 0.7691, 0.6251, 0.8333], ["Zr", 0.2602, 0.539, 0.4455], ["Zr", 0.8549, 0.6538, 0.2285], ["O", 0.0413, 0.9526, 0.3917], ["Ta", 0.7231, 0.1881, 0.8494], ["O", 0.7739, 0.603, 0.5637], ["O", 0.7044, 0.7151, 0.3234], ["O", 0.146, 0.3257, 0.712], ["O", 0.4224, 0.2944, 0.7676], ["Zr", 0.0712, 0.1471, 0.7771], ["O", 0.8144, 0.36, 0.5015], ["O", 0.9333, 0.467, 0.684], ["O", 0.6155, 0.4703, 0.345], ["Zr", 0.3935, 0.1123, 0.7788], ["O", 0.59, 0.0866, 0.7715]]}, "structure_after_r2scan": {"lattice_angstrom": [[10.796, 0.024, -0.06], [0.024, 10.662, 0.146], [-0.06, 0.146, 10.746]], "sites_fractional": [["Zr", 0.4339, 0.4662, 0.7046], ["O", 0.3217, 0.382, 0.5406], ["Zr", 0.6642, 0.133, 0.1261], ["Zr", 0.5989, 0.8285, 0.2076], ["O", 0.2471, 0.1708, 0.9058], ["Ta", 0.8814, 0.7544, 0.778], ["Zr", 0.3835, 0.823, 0.5069], ["Zr", 0.7376, 0.469, 0.7097], ["O", 0.8814, 0.4841, 0.3061], ["Ta", 0.1888, 0.2575, 0.5358], ["O", 0.1028, 0.4004, 0.4442], ["O", 0.7994, 0.3502, 0.896], ["Zr", 0.6046, 0.6342, 0.9571], ["O", 0.3618, 0.9607, 0.9057], ["O", 0.2218, 0.7822, 0.982], ["O", 0.5833, 0.4716, 0.5931], ["O", 0.6128, 0.2681, 0.239], ["Zr", 0.3232, 0.7943, 0.8067], ["O", 0.1043, 0.4675, 0.9532], ["O", 0.5785, 0.4999, 0.0919], ["Zr", 0.203, 0.3061, 0.033], ["O", 0.2313, 0.8145, 0.6253], ["Ta", 0.3575, 0.084, 0.2728], ["O", 0.3608, 0.3824, 0.082], ["O", 0.9481, 0.8099, 0.6255], ["O", 0.7436, 0.9642, 0.1968], ["O", 0.7863, 0.0714, 0.9795], ["O", 0.1951, 0.1653, 0.3833], ["Zr", 0.876, 0.9222, 0.0686], ["Zr", 0.0365, 0.1153, 0.2871], ["O", 0.9631, 0.6846, 0.3932], ["Ta", 0.9282, 0.3661, 0.0301], ["O", 0.0202, 0.0243, 0.1218], ["Zr", 0.8364, 0.1774, 0.5711], ["O", 0.4902, 0.731, 0.8382], ["O", 0.1796, 0.6125, 0.1614], ["Zr", 0.2094, 0.9908, 0.0113], ["Zr", 0.0691, 0.6616, 0.0188], ["O", 0.293, 0.5809, 0.7754], ["Zr", 0.6238, 0.9341, 0.6567], ["O", 0.4288, 0.9304, 0.6761], ["O", 0.0281, 0.175, 0.5804], ["O", 0.1143, 0.5963, 0.5673], ["O", 0.3765, 0.5282, 0.2899], ["O", 0.5947, 0.212, 0.9746], ["O", 0.4668, 0.7669, 0.3298], ["O", 0.4812, 0.738, 0.0905], ["O", 0.7281, 0.7471, 0.0805], ["O", 0.2362, 0.7342, 0.3876], ["O", 0.9345, 0.8207, 0.9292], ["Zr", 0.1166, 0.5103, 0.7517], ["Ta", 0.4824, 0.408, 0.2112], ["O", 0.0545, 0.309, 0.1551], ["O", 0.7457, 0.8669, 0.7769], ["Zr", 0.6, 0.617, 0.4644], ["O", 0.0215, 0.2501, 0.9296], ["O", 0.9085, 0.5432, 0.0674], ["O", 0.7089, 0.2758, 0.6887], ["O", 0.8162, 0.2786, 0.1362], ["O", 0.8763, 0.1773, 0.3628], ["O", 0.5779, 0.4949, 0.8279], ["O", 0.3769, 0.9947, 0.4227], ["Zr", 0.943, 0.5193, 0.4965], ["O", 0.573, 0.7922, 0.5457], ["O", 0.1027, 0.9851, 0.8559], ["O", 0.2823, 0.9176, 0.1875], ["O", 0.978, 0.771, 0.1537], ["O", 0.2547, 0.1273, 0.6505], ["O", 0.2338, 0.1394, 0.1424], ["O", 0.4032, 0.2499, 0.2916], ["O", 0.5097, 0.0278, 0.192], ["O", 0.0432, 0.6667, 0.8216], ["Zr", 0.0774, 0.8033, 0.4921], ["Zr", 0.7674, 0.3416, 0.3204], ["O", 0.4015, 0.616, 0.5368], ["O", 0.7137, 0.0453, 0.5409], ["O", 0.8756, 0.1257, 0.7582], ["Zr", 0.3178, 0.7304, 0.194], ["O", 0.7721, 0.6227, 0.8319], ["Zr", 0.2546, 0.5379, 0.4382], ["Zr", 0.8548, 0.6562, 0.2292], ["O", 0.0468, 0.9575, 0.3882], ["Ta", 0.7195, 0.1883, 0.8485], ["O", 0.7706, 0.602, 0.5577], ["O", 0.7057, 0.7171, 0.3234], ["O", 0.1465, 0.3308, 0.7099], ["O", 0.4241, 0.2936, 0.7644], ["Zr", 0.0712, 0.151, 0.7786], ["O", 0.8177, 0.3594, 0.5031], ["O", 0.9332, 0.4766, 0.6877], ["O", 0.616, 0.4716, 0.3399], ["Zr", 0.3931, 0.1113, 0.7799], ["O", 0.5886, 0.0823, 0.7752]]}, "run_times": ["r²SCAN and HSE06 on the channel's crystal in our DFT code (8 atoms): 26 s on 16 vCPUs (Intel Xeon).", "melt, quench and vibrations of the glass with PET-MAD, 6 runs (93 atoms): 1,764 to 1,951 s each on 4 vCPUs (AMD EPYC).", "r²SCAN relaxation of the glass in our DFT code, 6 runs (93 atoms): 109 to 373 s each on 16 vCPUs (AMD EPYC, Intel Xeon).", "levels of the glass in our DFT code, once with HSE06 and twice with dielectric-dependent PBE0, 6 runs (93 atoms): 173 to 375 s each on 16 vCPUs (AMD EPYC).", "melt and quench of the insulator on the channel with PET-MAD, 10 runs (228 atoms): 620 to 1,123 s each on 16 vCPUs (AMD EPYC, Intel Xeon).", "r²SCAN relaxation of the stack in our DFT code, 10 runs (228 atoms): 136 to 507 s each on 16 vCPUs (AMD EPYC, Intel Xeon)."]}